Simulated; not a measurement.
{"formula": "Y3Ga2Si2", "space_group": "C2/m", "property": "relaxed structure and formation energy", "method": {"name": "r²SCAN", "program": "dft", "known_error": "On alloys and other crystals with few anions or none in our tests, it missed measured formation enthalpies by 0.05 eV per atom and volumes by 1.5% on average. Its competing phases and elements may have used any of our builds. Put on one zero, their energies agreed within 0.13 meV per atom in nine of ten, but about one magnetic run in fifty ended in another state."}, "notes": ["A learned potential took the relaxation's first steps, and DFT finished it. No distortion of lower symmetry was looked for, except any that an order of spins or orbitals brings, so the crystal may be unstable against one.", "The hull is built from a list of measured and predicted phases of these elements, in the same method. Most of those were relaxed by a learned potential and then loosely by DFT, which in a few left the potential's cell as it was.", "In our tests the cohesive energies of 22 transition metals missed by 0.4 eV per atom on average, and a compound carries its elements' errors in proportion.", "The states at the Fermi level are averaged over about 0.1 eV.", "A label such as Y1 counts that element's sites, in the structure's order.", "The formation energy is relative to hcp Y (ferromagnetic in r²SCAN, unlike the real metal; the moments lower that metal by about 40 meV per Y atom), α-Ga and diamond Si.", "Our list of phases has no other structure of this formula, so none was compared."], "values": {"formation_energy_eV_per_atom": -0.781, "energy_above_hull_meV_per_atom": 65, "cohesive_energy_eV_per_atom": 4.69, "band_gap_eV": 0.0, "states_at_fermi_level_per_eV_per_atom": 0.47, "unenhanced_sommerfeld_coefficient_mJ_per_K2_per_mol_of_atoms": 1.1, "density_g_per_cm3": 5.08, "volume_Å3_per_atom": 21.6, "magnetic_order": "none", "dimensions_of_bonding": 3, "is_polar": false, "nearest_neighbours_Å": {"Ga–Si": 2.43, "Y–Si": 2.93, "Y–Ga": 2.99}, "neighbours": {"Y1": "6 Ga (4 at 3.11 and 2 at 3.12 Å) and 4 Si at 3.23 Å", "Y2": "5 Si (2 at 2.93, 1 at 3.02 and 2 at 3.12 Å), 3 Ga (1 at 2.99 and 2 at 3.02 Å) and 3 Y (1 at 3.49 and 2 at 3.54 Å)", "Ga": "1 Si at 2.43 Å, 2 Ga at 2.48 Å and 6 Y at 2.99 to 3.12 Å", "Si": "1 Ga at 2.43 Å, 1 Si at 2.55 Å (Ga–Si–Si 103°) and 7 Y at 2.93 to 3.23 Å"}, "lowest_mixture_of_other_formulas": [{"formula": "YSi", "space_group": "Cmcm", "share_of_atoms": 0.571, "formation_energy_eV_per_atom": -0.9, "structure_is_from": "the Materials Project"}, {"formula": "YGa2", "space_group": "P6/mmm", "share_of_atoms": 0.429, "formation_energy_eV_per_atom": -0.773, "structure_is_from": "the Materials Project"}], "energy_above_that_mixture_meV_per_atom": 65}, "structure": {"cell": {"a": 10.608, "b": 4.24, "c": 7.31, "beta": 113.11}, "sites": [["Y", "2a", 0, 0, 0], ["Y", "4i", 0.178, 0, 0.6278], ["Ga", "4i", 0.3097, 0, 0.0723], ["Si", "4i", 0.4685, 0, 0.6516]], "relaxed_in": "r²SCAN", "before_relaxation": {"source": "a calculated one from the Alexandria database", "space_group": "C2/m", "cell": {"a": 10.616, "b": 4.261, "c": 7.281, "beta": 112.51}, "sites": [["Y", "2a", 0, 0, 0], ["Y", "4i", 0.1768, 0, 0.6263], ["Ga", "4i", 0.3109, 0, 0.0724], ["Si", "4i", 0.4668, 0, 0.652]]}}, "notes_on_the_results": {"notes": ["No lower state came from starting with parallel or opposed spins."]}, "run_times": {"relaxation_and_ground_state": ["The learned potential PET-MAD, first guess at the structure, which DFT may not use (7 atoms): 13 s on 4 vCPUs (AMD EPYC).", "r²SCAN single point, 9 runs (7 atoms): from 11 s (240 k-points, light settings) to 46 s (240 k-points, spin-polarised, light settings) on 4 vCPUs, summing to 3.0 min.", "r²SCAN single point, 3 runs (14 atoms, 120 k-points, spin-polarised, light settings): 9 to 10 s each on 16 vCPUs (AMD EPYC), summing to 28 s.", "r²SCAN relaxation (7 atoms, 240 k-points, 6 steps): 11 s on 16 vCPUs (AMD EPYC).", "r²SCAN single point with band energies (7 atoms, 288 k-points, bands at 424 k-points): 12 s on 16 vCPUs (AMD EPYC).", "Together these used 26 vCPU-minutes."]}}